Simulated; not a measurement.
{"formula": "Sr2ZnHfS5", "space_group": "Cmc2_1", "property": "elastic stiffness", "method": {"name": "r²SCAN, from the stresses under strains of about 1% with the atoms relaxed, at 0 K", "program": "dft", "known_error": "In our tests of r²SCAN on semiconductors and insulators without moments, the bulk modulus was typically 6% from the measured one (167 crystals), and the shear modulus 4%, mostly too high (57)."}, "notes": ["The constants are the independent ones, in Voigt's notation, with x along a and y in the plane of a and b.", "The first three moduli are a polycrystal's, as Hill's means of Reuss's and Voigt's bounds, and they give the sound speeds and the Debye temperature. The hydrostatic bulk modulus is a single crystal's, in the limit of zero pressure. The minimum conductivity is Cahill's estimate of what vibrations alone would carry in the same solid fully disordered, at high temperature, and isn't the crystal's.", "An elastically stable crystal can still have unstable vibrations.", "The values leave out spin–orbit coupling.", "The remaining notes are on the crystal's structure and ground state.", "The gap in r²SCAN is typically 20 to 30% too narrow, by our tests."], "structure": {"cell": {"a": 3.875, "b": 17.241, "c": 12.283}, "sites": [["Sr", "4a", 0, 0.1078, 0], ["Sr", "4a", 0, 0.1255, 0.3705], ["Zn", "4a", 0, 0.4447, 0.237], ["Hf", "4a", 0, 0.2109, 0.6643], ["S", "4a", 0, 0.0612, 0.6338], ["S", "4a", 0, 0.2845, 0.0247], ["S", "4a", 0, 0.3037, 0.3048], ["S", "4a", 0, 0.3539, 0.6794], ["S", "4a", 0, 0.4999, 0.4023]], "relaxed_in": "r²SCAN", "starting_structure": "a calculated one from the Alexandria database"}, "values": {"bulk_modulus_GPa": 52.1, "shear_modulus_GPa": 30.3, "young_modulus_GPa": 76.1, "poisson_ratio": 0.26, "elastically_stable": true, "elastic_constants_GPa": {"C11": 130, "C12": 28.7, "C13": 28.9, "C22": 80.1, "C23": 40.9, "C33": 70.1, "C44": 28.1, "C55": 35.9, "C66": 34.9}, "density_g_per_cm3": 4.69, "hydrostatic_bulk_modulus_GPa": 51.3, "bulk_modulus_bounds_GPa": [51.3, 53.0], "shear_modulus_bounds_GPa": [28.6, 31.9], "universal_anisotropy_index": 0.61, "bulk_over_shear_modulus": 1.72, "young_moduli_along_x_y_z_GPa": [116, 55.1, 47.5], "linear_compressibilities_along_x_y_z_per_TPa": [4.33, 6.5, 8.69], "longitudinal_sound_speed_km_per_s": 4.44, "transverse_sound_speed_km_per_s": 2.54, "mean_sound_speed_km_per_s": 2.82, "debye_temperature_K": 296, "minimum_lattice_thermal_conductivity_W_per_m_K": 0.66}, "ground_state": {"method": "r²SCAN", "program": "dft", "energy_above_hull_meV_per_atom": 24, "magnetic_order": "none"}, "run_times": {"this_property": ["r²SCAN relaxation in a fixed cell for the elastic constants, 7 runs (18 atoms, 81 k-points): from 27 s (4 steps) to 56 s (7 steps) on 16 vCPUs (AMD EPYC), summing to 4.9 min."]}}